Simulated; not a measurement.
{"material": "BaTiO₃/SrZrO₃ on PbSnO₃(001)", "family": "junctions of perovskite oxides", "design": {"substrate": "PbSnO3", "face": "001", "first": "BaTiO3", "second": "SrZrO3"}, "junction": "BaTiO₃/SrZrO₃ on PbSnO₃(001)", "structure": "perovskite", "substrate": "PbSnO₃", "face": "(001)", "method": {"program": "dft", "version": "0.2.0 for most permittivities and relaxations of superlattices", "settings": "PAW at 520 eV. Each layer is relaxed in r²SCAN as a strained bulk crystal. Its band edges are those of a dielectric-dependent hybrid, which is PBE0 with its share of exact exchange set once to the inverse of the layer's electronic permittivity in r²SCAN. r²SCAN adds the shifts from a finer k-mesh and from spin–orbit coupling. The potentials at the atoms of an r²SCAN superlattice line up the two layers, whose middles are held while the interfaces relax, and the barriers are the mean of its two interfaces'."}, "check_against_measurements": {"summary": "The barrier for holes was compared with five measured junctions (Schafranek et al., 2011; Treske et al., 2015; Baniecki et al., 2017; Kim et al., 2019; Hoffmann et al., 2026), which are too few for a verdict. Two of the five are photoemission values that their authors think 0.3 and 0.4 eV too small, and two more junctions were left out since laboratories disagree. Its mean error was 0.58 eV in a value, more than the measured values' mean size of 0.34 eV, and 0.43 eV in a change between two junctions, which beats predicting no change (0.73 eV) only through one of the five. Two barriers calculated as 1.1 eV were measured as 0.16 and 0.30 eV, and one calculated as −0.54 eV as 0.15 eV. HSE06, which hadn't been chosen beforehand, did better on the same five, with 0.37 eV in a value and 0.16 eV in a change. The barrier for electrons did worse than predicting no change, with a mean error of 1.2 eV on six junctions, whose values were derived from valence offsets and gaps, or from tunnelling fits that their authors call underestimates (Kim et al., 2017 and 2019; Cho et al., 2021). Alloys and the gaps are unchecked.", "properties": {"barrier for holes": {"bar": "missed, with too few cases, an error in a change of 0.43 eV, against a bar of 0.35 and 0.73 for predicting no change, and an error in a value of 0.58 eV, against a bar of 0.17", "least_change_taken_as_resolved": "0.75 eV"}}, "failed": {"barrier for electrons": "an error in a change of 0.83 eV, against a bar of 0.13 and 0.27 for predicting no change"}}, "warnings": "An alloy is one small ordered cell, the interfaces are undoped, and the atoms don't vibrate. Whether a layer could be grown, or would relax its strain, separate or take another structure, is untested. Each bulk layer keeps a centre of inversion, so a ferroelectric is calculated unpolarised. The superlattice's free planes can polarise. In five junctions with a titanate, barring their moves in the plane changed the r²SCAN line-up by up to 0.05 eV. Relaxed in the DFT code's r²SCAN, eleven alloys' lattice constants lay from 0.1% below to 0.8% above the interpolated ones, so an alloy's strains can be out by that much. Two B cations in equal amounts are in rock-salt order, whose gap may be far from a random alloy's. The layers share an AO plane at one interface and a BO₂ plane at the other, and the barriers are the mean of the two. Those planes leave no charge even where the cations' valences differ, so any electron gas is left out.", "definitions": "The barrier for electrons is the second layer's conduction edge less the first's, and that for holes is the first's valence edge less the second's. Of the four methods, the last is the result, and the only one that the check against measurements speaks of. The substrate only sets the lattice in the plane. Strain is positive under tension, against a lattice that in an alloy is interpolated linearly between calculated ones.", "barriers_from_the_first_layer_into_the_second_eV": {"r²SCAN": {"electrons": 1.758, "holes": 0.478}, "HSE06": {"electrons": 1.705, "holes": 0.498}, "dielectric-dependent hybrid": {"electrons": 1.936, "holes": 0.913}, "that hybrid with spin–orbit coupling": {"electrons": 1.933, "holes": 0.916}}, "calculated_alignment": "straddling (type I)", "layers": [{"material": "BaTiO₃", "is_an_ordered_model_of_an_alloy": false, "strains_along_the_cell_vectors_in_the_plane_percent": [1.95, 1.95], "principal_strains_in_the_plane_percent": [1.95, 1.95], "strain_along_the_growth_percent": -1.32, "mean_bonds_A": {"Ti–O": 2.014}, "mean_B_O_B_angles_degrees": {"in the plane": 180.0, "across the plane": 180.0}, "electronic_permittivity_r2scan": 6.08, "share_of_exact_exchange": 0.164, "orbitals_of_the_edges_r2scan": {"valence": {"O 2p": 0.998}, "conduction": {"Ti 3d": 1.0}}, "gap_eV": {"r²SCAN": 2.044, "HSE06": 3.096, "dielectric-dependent hybrid": 3.07, "that hybrid with spin–orbit coupling": 3.064}, "structure_before_relaxing_A": {"symbols": ["O", "O", "O", "O", "O", "O", "O", "O", "O", "O", "O", "O", "Ti", "Ti", "Ti", "Ti", "Ba", "Ba", "Ba", "Ba"], "cell": [[5.759, 0.0, 0.0], [0.0, 5.759, 0.0], [0.0, 0.0, 7.896102]], "positions": [[1.295775, 1.583725, -0.197425], [4.175275, 1.295775, 0.197425], [1.583725, 4.463225, -0.197425], [4.463225, 4.175275, 0.197425], [0.287918, 0.0, 1.974026], [2.591582, 2.8795, 1.974026], [1.295775, 1.583725, 4.145476], [4.175275, 1.295775, 3.750626], [1.583725, 4.463225, 4.145476], [4.463225, 4.175275, 3.750626], [-0.287918, 0.0, 5.922077], [3.167418, 2.8795, 5.922077], [0.0, 0.0, 0.0], [2.8795, 2.8795, 0.0], [0.0, 0.0, 3.948051], [2.8795, 2.8795, 3.948051], [2.8795, 0.0, 1.974026], [0.0, 2.8795, 1.974026], [2.8795, 0.0, 5.922077], [0.0, 2.8795, 5.922077]]}, "structure_after_relaxing_A": {"symbols": ["O", "O", "O", "O", "O", "O", "O", "O", "O", "O", "O", "O", "Ti", "Ti", "Ti", "Ti", "Ba", "Ba", "Ba", "Ba"], "cell": [[5.759, 0.0, 0.0], [0.0, 5.759, 0.0], [0.0, 0.0, 7.88232]], "positions": [[1.439826, 1.439786, 7.882144], [4.319326, 1.439714, 0.000175], [1.439674, 4.319286, 7.882144], [4.319174, 4.319214, 0.000175], [0.000261, -2.7e-05, 1.97058], [2.879239, 2.879473, 1.97058], [1.439826, 1.439786, 3.941335], [4.319326, 1.439714, 3.940984], [1.439674, 4.319286, 3.941335], [4.319174, 4.319214, 3.940984], [5.758739, 2.7e-05, 5.91174], [2.879761, 2.879527, 5.91174], [-0.0, 0.0, 0.0], [2.8795, 2.8795, 0.0], [-0.0, 0.0, 3.94116], [2.8795, 2.8795, 3.94116], [2.879499, -5e-06, 1.97058], [1e-06, 2.879495, 1.97058], [2.879501, 5e-06, 5.91174], [-1e-06, 2.879505, 5.91174]]}}, {"material": "SrZrO₃", "is_an_ordered_model_of_an_alloy": false, "strains_along_the_cell_vectors_in_the_plane_percent": [-0.91, -0.91], "principal_strains_in_the_plane_percent": [-0.91, -0.91], "strain_along_the_growth_percent": 0.56, "mean_bonds_A": {"Zr–O": 2.094}, "mean_B_O_B_angles_degrees": {"in the plane": 154.9, "across the plane": 156.9}, "electronic_permittivity_r2scan": 4.25, "share_of_exact_exchange": 0.235, "orbitals_of_the_edges_r2scan": {"valence": {"O 2p": 0.978, "Sr 5s": 0.009}, "conduction": {"O 2p": 0.026, "Zr 4d": 0.974}}, "gap_eV": {"r²SCAN": 4.28, "HSE06": 5.298, "dielectric-dependent hybrid": 5.919, "that hybrid with spin–orbit coupling": 5.913}, "structure_before_relaxing_A": {"symbols": ["O", "O", "O", "O", "O", "O", "O", "O", "O", "O", "O", "O", "Zr", "Zr", "Zr", "Zr", "Sr", "Sr", "Sr", "Sr"], "cell": [[5.759, 0.0, 0.0], [0.0, 5.759, 0.0], [0.0, 0.0, 8.265306]], "positions": [[1.295775, 1.583725, -0.206618], [4.175275, 1.295775, 0.206618], [1.583725, 4.463225, -0.206618], [4.463225, 4.175275, 0.206618], [0.287971, 0.0, 2.066326], [2.591529, 2.8795, 2.066326], [1.295775, 1.583725, 4.339271], [4.175275, 1.295775, 3.926035], [1.583725, 4.463225, 4.339271], [4.463225, 4.175275, 3.926035], [-0.287971, 0.0, 6.198979], [3.167471, 2.8795, 6.198979], [0.0, 0.0, 0.0], [2.8795, 2.8795, 0.0], [0.0, 0.0, 4.132653], [2.8795, 2.8795, 4.132653], [2.8795, 0.0, 2.066326], [0.0, 2.8795, 2.066326], [2.8795, 0.0, 6.198979], [0.0, 2.8795, 6.198979]]}, "structure_after_relaxing_A": {"symbols": ["O", "O", "O", "O", "O", "O", "O", "O", "O", "O", "O", "O", "Zr", "Zr", "Zr", "Zr", "Sr", "Sr", "Sr", "Sr"], "cell": [[5.759, 0.0, 0.0], [0.0, 5.759, 0.0], [0.0, 0.0, 8.266003]], "positions": [[1.207843, 1.672289, 7.954002], [4.087343, 1.207211, 0.312002], [1.671657, 4.551789, 7.954002], [4.551157, 4.086711, 0.312002], [0.409697, 0.100112, 2.066501], [2.469803, 2.979612, 2.066501], [1.207843, 1.672289, 4.445003], [4.087343, 1.207211, 3.821], [1.671657, 4.551789, 4.445003], [4.551157, 4.086711, 3.821], [5.349303, -0.100112, 6.199502], [3.289197, 2.779388, 6.199502], [0.0, -0.0, 0.0], [2.8795, 2.8795, 0.0], [0.0, -0.0, 4.133002], [2.8795, 2.8795, 4.133002], [2.910778, -0.17037, 2.066501], [-0.031278, 2.70913, 2.066501], [2.848222, 0.17037, 6.199502], [0.031278, 3.04987, 6.199502]]}}], "superlattice": {"thicknesses_A": {"BaTiO₃": 21.7, "SrZrO₃": 26.9}, "atoms_held": [1, 3, 6, 8, 11, 14, 17, 20, 23, 26, 29, 31, 34, 36, 39, 42, 45, 48, 51, 53, 56, 59, 63, 66, 70, 73, 76, 79, 82, 85, 89, 92, 95, 98, 102, 105, 108, 111, 115, 118], "structure_before_relaxing_A": {"symbols": ["O", "O", "O", "O", "O", "O", "O", "O", "O", "O", "O", "O", "O", "O", "O", "O", "O", "O", "O", "O", "O", "O", "O", "O", "O", "O", "O", "O", "O", "O", "O", "O", "O", "Ti", "Ti", "Ti", "Ti", "Ti", "Ti", "Ti", "Ti", "Ti", "Ti", "Ti", "Ba", "Ba", "Ba", "Ba", "Ba", "Ba", "Ba", "Ba", "Ba", "Ba", "Ba", "O", "O", "O", "O", "O", "O", "O", "O", "O", "O", "O", "O", "O", "O", "O", "O", "O", "O", "O", "O", "O", "O", "O", "O", "O", "O", "O", "O", "O", "O", "O", "O", "O", "O", "O", "O", "O", "O", "O", "Zr", "Zr", "Zr", "Zr", "Zr", "Zr", "Zr", "Zr", "Zr", "Zr", "Zr", "Zr", "Zr", "Sr", "Sr", "Sr", "Sr", "Sr", "Sr", "Sr", "Sr", "Sr", "Sr", "Sr", "Sr", "Sr"], "cell": [[5.759, 0.0, 0.0], [0.0, 5.759, 0.0], [0.0, 0.0, 48.54089]], "positions": [[1.439826, 1.439786, 48.540714], [1.439826, 1.439786, 7.882144], [1.439826, 1.439786, 15.764464], [4.319326, 1.439714, 7.882495], [4.319326, 1.439714, 15.764815], [1.439674, 4.319286, 48.540714], [1.439674, 4.319286, 7.882144], [1.439674, 4.319286, 15.764464], [4.319174, 4.319214, 7.882495], [4.319174, 4.319214, 15.764815], [0.000261, 5.758973, 1.97058], [0.000261, 5.758973, 9.8529], [0.000261, 5.758973, 17.73522], [2.879239, 2.879473, 1.97058], [2.879239, 2.879473, 9.8529], [2.879239, 2.879473, 17.73522], [1.439826, 1.439786, 3.941335], [1.439826, 1.439786, 11.823655], [1.439826, 1.439786, 19.705975], [4.319326, 1.439714, 3.940984], [4.319326, 1.439714, 11.823304], [4.319326, 1.439714, 19.705624], [1.439674, 4.319286, 3.941335], [1.439674, 4.319286, 11.823655], [1.439674, 4.319286, 19.705975], [4.319174, 4.319214, 3.940984], [4.319174, 4.319214, 11.823304], [4.319174, 4.319214, 19.705624], [5.758739, 2.7e-05, 5.91174], [5.758739, 2.7e-05, 13.79406], [2.879761, 2.879527, 5.91174], [2.879761, 2.879527, 13.79406], [2.879761, 2.879527, 21.67638], [0.0, 0.0, 0.0], [0.0, 0.0, 7.88232], [0.0, 0.0, 15.76464], [2.8795, 2.8795, 7.88232], [2.8795, 2.8795, 15.76464], [0.0, 0.0, 3.94116], [0.0, 0.0, 11.82348], [0.0, 0.0, 19.7058], [2.8795, 2.8795, 3.94116], [2.8795, 2.8795, 11.82348], [2.8795, 2.8795, 19.7058], [2.879499, 5.758995, 1.97058], [2.879499, 5.758995, 9.8529], [2.879499, 5.758995, 17.73522], [1e-06, 2.879495, 1.97058], [1e-06, 2.879495, 9.8529], [1e-06, 2.879495, 17.73522], [2.879501, 5e-06, 5.91174], [2.879501, 5e-06, 13.79406], [5.758999, 2.879505, 5.91174], [5.758999, 2.879505, 13.79406], [5.758999, 2.879505, 21.67638], [1.207843, 1.672289, 23.43088], [1.207843, 1.672289, 31.696883], [1.207843, 1.672289, 39.962886], [4.087343, 1.207211, 24.054883], [4.087343, 1.207211, 32.320886], [4.087343, 1.207211, 40.586889], [4.087343, 1.207211, 0.312002], [1.671657, 4.551789, 23.43088], [1.671657, 4.551789, 31.696883], [1.671657, 4.551789, 39.962886], [4.551157, 4.086711, 24.054883], [4.551157, 4.086711, 32.320886], [4.551157, 4.086711, 40.586889], [4.551157, 4.086711, 0.312002], [0.409697, 0.100112, 25.809382], [0.409697, 0.100112, 34.075385], [0.409697, 0.100112, 42.341388], [2.469803, 2.979612, 25.809382], [2.469803, 2.979612, 34.075385], [2.469803, 2.979612, 42.341388], [1.207843, 1.672289, 28.187884], [1.207843, 1.672289, 36.453887], [1.207843, 1.672289, 44.71989], [4.087343, 1.207211, 27.563881], [4.087343, 1.207211, 35.829884], [4.087343, 1.207211, 44.095887], [1.671657, 4.551789, 28.187884], [1.671657, 4.551789, 36.453887], [1.671657, 4.551789, 44.71989], [4.551157, 4.086711, 27.563881], [4.551157, 4.086711, 35.829884], [4.551157, 4.086711, 44.095887], [5.349303, 5.658888, 21.67638], [5.349303, 5.658888, 29.942383], [5.349303, 5.658888, 38.208386], [5.349303, 5.658888, 46.474389], [3.289197, 2.779388, 29.942383], [3.289197, 2.779388, 38.208386], [3.289197, 2.779388, 46.474389], [0.0, 0.0, 23.742881], [0.0, 0.0, 32.008884], [0.0, 0.0, 40.274887], [2.8795, 2.8795, 23.742881], [2.8795, 2.8795, 32.008884], [2.8795, 2.8795, 40.274887], [2.8795, 2.8795, -0.0], [0.0, 0.0, 27.875883], [0.0, 0.0, 36.141886], [0.0, 0.0, 44.407889], [2.8795, 2.8795, 27.875883], [2.8795, 2.8795, 36.141886], [2.8795, 2.8795, 44.407889], [2.910778, 5.58863, 25.809382], [2.910778, 5.58863, 34.075385], [2.910778, 5.58863, 42.341388], [5.727722, 2.70913, 25.809382], [5.727722, 2.70913, 34.075385], [5.727722, 2.70913, 42.341388], [2.848222, 0.17037, 21.67638], [2.848222, 0.17037, 29.942383], [2.848222, 0.17037, 38.208386], [2.848222, 0.17037, 46.474389], [0.031278, 3.04987, 29.942383], [0.031278, 3.04987, 38.208386], [0.031278, 3.04987, 46.474389]]}, "structure_after_relaxing_A": {"symbols": ["O", "O", "O", "O", "O", "O", "O", "O", "O", "O", "O", "O", "O", "O", "O", "O", "O", "O", "O", "O", "O", "O", "O", "O", "O", "O", "O", "O", "O", "O", "O", "O", "O", "Ti", "Ti", "Ti", "Ti", "Ti", "Ti", "Ti", "Ti", "Ti", "Ti", "Ti", "Ba", "Ba", "Ba", "Ba", "Ba", "Ba", "Ba", "Ba", "Ba", "Ba", "Ba", "O", "O", "O", "O", "O", "O", "O", "O", "O", "O", "O", "O", "O", "O", "O", "O", "O", "O", "O", "O", "O", "O", "O", "O", "O", "O", "O", "O", "O", "O", "O", "O", "O", "O", "O", "O", "O", "O", "O", "Zr", "Zr", "Zr", "Zr", "Zr", "Zr", "Zr", "Zr", "Zr", "Zr", "Zr", "Zr", "Zr", "Sr", "Sr", "Sr", "Sr", "Sr", "Sr", "Sr", "Sr", "Sr", "Sr", "Sr", "Sr", "Sr"], "cell": [[5.759, 0.0, 0.0], [0.0, 5.759, 0.0], [0.0, 0.0, 48.54089]], "positions": [[1.395681, 1.392588, 48.315235], [1.439826, 1.439786, 7.882144], [1.368298, 1.398849, 15.769048], [4.319326, 1.439714, 7.882495], [4.251185, 1.485328, 15.782816], [1.394272, 4.358206, 48.301371], [1.439674, 4.319286, 7.882144], [1.370949, 4.364889, 15.764227], [4.319174, 4.319214, 7.882495], [4.252252, 4.277271, 15.779195], [0.063708, 5.730964, 1.956734], [0.000261, 5.758973, 9.8529], [-0.028743, 5.751687, 17.746855], [2.819211, 2.841652, 2.011983], [2.879239, 2.879473, 9.8529], [2.79937, 2.886883, 17.732336], [1.398809, 1.381493, 3.9582], [1.439826, 1.439786, 11.823655], [1.397179, 1.379853, 19.763071], [4.3659, 1.372165, 3.917584], [4.319326, 1.439714, 11.823304], [4.266257, 1.490277, 19.66234], [1.477467, 4.262091, 3.961703], [1.439674, 4.319286, 11.823655], [1.383922, 4.378715, 19.783077], [4.270853, 4.253275, 3.922085], [4.319174, 4.319214, 11.823304], [4.228006, 4.299668, 19.701899], [5.751414, -0.022537, 5.92432], [5.758739, 2.7e-05, 13.79406], [2.886064, 2.852929, 5.924435], [2.879761, 2.879527, 13.79406], [2.939356, 2.803309, 21.644874], [-0.045245, 0.04417, -0.115888], [0.0, 0.0, 7.88232], [0.153257, 0.000222, 15.77253], [2.8795, 2.8795, 7.88232], [3.02943, 2.881155, 15.776251], [0.010468, 0.156511, 3.913416], [0.0, 0.0, 11.82348], [0.147497, 0.01107, 19.721483], [2.867119, 3.038281, 3.961042], [2.8795, 2.8795, 11.82348], [3.042038, 2.882099, 19.712524], [2.875861, 5.803751, 1.974524], [2.879499, 5.758995, 9.8529], [2.939163, 5.760433, 17.732663], [-0.010253, 2.932651, 1.974332], [1e-06, 2.879495, 9.8529], [0.06538, 2.884253, 17.737302], [2.883379, 0.033316, 5.935893], [2.879501, 5e-06, 13.79406], [5.754398, 2.908933, 5.935622], [5.758999, 2.879505, 13.79406], [5.797689, 2.904857, 21.645229], [1.17657, 1.710568, 23.696497], [1.207843, 1.672289, 31.696883], [1.206628, 1.671212, 39.965458], [4.087613, 1.197378, 23.932946], [4.087343, 1.207211, 32.320886], [4.083419, 1.20354, 40.582701], [4.381018, 1.408646, 0.008338], [1.758134, 4.627885, 23.501491], [1.671657, 4.551789, 31.696883], [1.671391, 4.552262, 39.960275], [4.577288, 4.072962, 23.987897], [4.551157, 4.086711, 32.320886], [4.554256, 4.082077, 40.580707], [4.345135, 4.377948, -0.012851], [0.356243, 0.034908, 25.825684], [0.409697, 0.100112, 34.075385], [0.390113, 0.089298, 42.341379], [2.532919, 3.014811, 25.824786], [2.469803, 2.979612, 34.075385], [2.482661, 2.983241, 42.326295], [1.204343, 1.678808, 28.161504], [1.207843, 1.672289, 36.453887], [1.13905, 1.735798, 44.644821], [4.078465, 1.196102, 27.568214], [4.087343, 1.207211, 35.829884], [4.058583, 1.175681, 44.139079], [1.678656, 4.555365, 28.198124], [1.671657, 4.551789, 36.453887], [1.727392, 4.607336, 44.665616], [4.57618, 4.06437, 27.622263], [4.551157, 4.086711, 35.829884], [4.576035, 4.06272, 44.164067], [5.556081, 5.774858, 21.638798], [5.349793, 5.669768, 29.951377], [5.349303, 5.658888, 38.208386], [5.501211, 5.732625, 46.503255], [3.289016, 2.768588, 29.950856], [3.289197, 2.779388, 38.208386], [3.1732, 2.787785, 46.432881], [0.042504, -0.022462, 23.761757], [0.0, 0.0, 32.008884], [-0.003507, -0.000814, 40.271327], [2.867505, 2.868906, 23.766853], [2.8795, 2.8795, 32.008884], [2.881859, 2.879947, 40.263942], [2.869905, 2.91653, -0.083105], [-0.005301, -0.002087, 27.890411], [0.0, 0.0, 36.141886], [0.020773, -0.012208, 44.405399], [2.891669, 2.88754, 27.890976], [2.8795, 2.8795, 36.141886], [2.855243, 2.861211, 44.378573], [2.901789, 5.615167, 25.777397], [2.910778, 5.58863, 34.075385], [2.906838, 5.585564, 42.345759], [5.750672, 2.720167, 25.827133], [5.727722, 2.70913, 34.075385], [5.72687, 2.706858, 42.351544], [2.959788, 0.042685, 21.57452], [2.850109, 0.172009, 29.945762], [2.848222, 0.17037, 38.208386], [2.88686, 0.078508, 46.526355], [0.033059, 3.049, 29.939829], [0.031278, 3.04987, 38.208386], [-0.025681, 2.9573, 46.522456]]}}, "run_times": ["r²SCAN relaxation of a strained layer in the DFT code, 4 runs (20 atoms): 34 to 51 s each on 16 vCPUs (AMD EPYC, Intel Xeon).", "r²SCAN bands and permittivity of a strained layer in the DFT code, 2 runs (20 atoms): 60 to 194 s each on 16 vCPUs (AMD EPYC, Intel Xeon).", "r²SCAN, HSE06, dielectric-dependent hybrid and spin–orbit levels of a strained layer in the DFT code, 2 runs (20 atoms): 134 to 270 s each on 16 vCPUs (AMD EPYC, Intel Xeon).", "r²SCAN relaxation of the superlattice (120 atoms): 312 s on 16 vCPUs (Intel Xeon)."]}